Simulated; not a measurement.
{"series": "Loss of X from NX3 as a radical, in the gas", "what_changes": "the ligand X", "about": "These values are gathered from the members' own records, and the series may have further members that aren't given here. A pair of members is compared in the methods that have both. The methods disagree on it if two put it in opposite orders, each by more than any stated margin, and it's otherwise too close to tell if one is within that margin. Signs are counted likewise. A percentage is null where the mean size is within the margin. Agreement between methods doesn't show that they're right.", "quantities": [{"quantity": "the reaction's enthalpy at 298 K, in kJ/mol", "methods_and_checks": ["Single points, in Gaussian bases, on PBE0-D3(BJ) structures, with shared vibrational and spin–orbit terms. CCSD(T) is in a triple-zeta basis, with MP2's correction to quadruple zeta. A member may never have been made. The check that follows covers only the members that are marked as within it. On 36 measured main-group bond enthalpies (nearly all to H, halogens or alkyls, and none of them to Ga or In), ωB97M-V is off by a mean of 10 kJ/mol (3.1%), and passes the marks that were set beforehand."], "members": [{"member": "NH3 (X = H)", "ωB97M-V": 448.1, "PBE0-D3(BJ)": 435.4, "r²SCAN-D4": 430.3, "ωB97M(2)": 450.0, "CCSD(T)": 445.8}, {"member": "NCl3 (X = Cl)", "ωB97M-V": 146.8, "PBE0-D3(BJ)": 135.3, "r²SCAN-D4": 129.8, "ωB97M(2)": 146.4, "CCSD(T)": 143.5}, {"member": "NBr3 (X = Br)", "ωB97M-V": 108.0, "PBE0-D3(BJ)": 105.2, "r²SCAN-D4": 101.4, "ωB97M(2)": 119.7, "CCSD(T)": 117.1}, {"member": "NI3 (X = I)", "ωB97M-V": 89.8, "PBE0-D3(BJ)": 85.2, "r²SCAN-D4": 73.6, "ωB97M(2)": 104.5, "CCSD(T)": 100.6}], "agreement": {"margin": 4.0, "all methods": {"on_each_member's_sign": {"agree": 4, "disagree": 0}, "on_each_pair's_order": {"agree": 6, "disagree": 0}}, "PBE0-D3(BJ) against ωB97M-V": {"on_each_member's_sign": {"agree": 4, "disagree": 0}, "on_each_pair's_order": {"agree": 6, "disagree": 0}, "mean_difference": -7.9, "mean_absolute_difference_as_percent_of_the_mean_size": 4.0, "mean_absolute_difference_in_changes_between_members_as_percent_of_their_mean_size": 3.3}, "r²SCAN-D4 against ωB97M-V": {"on_each_member's_sign": {"agree": 4, "disagree": 0}, "on_each_pair's_order": {"agree": 6, "disagree": 0}, "mean_difference": -14.4, "mean_absolute_difference_as_percent_of_the_mean_size": 7.3, "mean_absolute_difference_in_changes_between_members_as_percent_of_their_mean_size": 3.1}, "ωB97M(2) against ωB97M-V": {"on_each_member's_sign": {"agree": 4, "disagree": 0}, "on_each_pair's_order": {"agree": 6, "disagree": 0}, "mean_difference": 6.97, "mean_absolute_difference_as_percent_of_the_mean_size": 3.6, "mean_absolute_difference_in_changes_between_members_as_percent_of_their_mean_size": 4.9}, "CCSD(T) against ωB97M-V": {"on_each_member's_sign": {"agree": 4, "disagree": 0}, "on_each_pair's_order": {"agree": 6, "disagree": 0}, "mean_difference": 3.57, "mean_absolute_difference_as_percent_of_the_mean_size": 3.2, "mean_absolute_difference_in_changes_between_members_as_percent_of_their_mean_size": 4.8}}}, {"quantity": "the length of the bond that breaks, in Å", "methods_and_checks": ["Relaxed in PBE0-D3(BJ), in the DFT code. On 33 measured gas-phase bond lengths, PBE0-D3(BJ) is off by a mean of 0.009 Å (0.5%), and passes the marks that were set beforehand."], "members": [{"member": "NH3 (X = H)", "PBE0-D3(BJ)": 1.012}, {"member": "NCl3 (X = Cl)", "PBE0-D3(BJ)": 1.745}, {"member": "NBr3 (X = Br)", "PBE0-D3(BJ)": 1.905}, {"member": "NI3 (X = I)", "PBE0-D3(BJ)": 2.088}]}]}